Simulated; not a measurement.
{"formula": "Na2Fe(SO4)2·2H2O", "space_group": "P2_1/c", "property": "infrared spectrum", "method": {"name": "r²SCAN+U (U = 2.5 eV on Fe), from the harmonic vibrations at Γ and the Born charges, with those charges from Berry phases, and with the electronic permittivity in HSE06", "program": "dft", "known_error": "In our tests of r²SCAN on 200 measured infrared and Raman lines of 41 crystals, half of the frequencies were within 1.6% and nine in ten within 7%, soft ones worst, but no intensity was compared with a measurement; none of those tests was on a magnet."}, "notes": ["In our tests HSE06's electronic permittivity was 5% below the measured one in MnO, and 7 to 25% below PBEsol+U's in four oxides.", "By symmetry, the optical modes are 27Ag + 27Bg, seen in Raman spectra alone; and 29Au + 28Bu, seen in infrared spectra alone.", "Only a few kinds of bond are examined in naming a mode's motion, so it may also stretch others.", "The magnetic order has less symmetry than the atoms, and the modes are averaged over its domains, so any splitting that it causes is left out.", "The lines are at their harmonic, transverse frequencies. Stability away from Γ wasn't calculated. Intensities are areas, averaged over directions and for a mole of the formula as it's written. A relative one has the largest as 100, and is null where symmetry forbids the line. Brackets give the direction of the field that is absorbed. Only the main shares of the kinetic energy are given.", "Harmonic stretches of bonds to H lie several per cent above the real ones.", "The remaining notes are on the crystal's structure and ground state.", "In our tests on oxides, the gap in r²SCAN with a U missed measured ones by 0.5 eV on average, and was about as often too wide as too narrow.", "r²SCAN+U can choose the wrong magnetic order, or give one to a crystal that really has none."], "values": {"infrared_active_lines": 57, "strongest_line_cm-1": 3345, "its_intensity_km_per_mol": 4132, "total_intensity_km_per_mol": 15687, "highest_polar_longitudinal_frequency_cm-1": 3427, "lines": [{"frequency_cm-1": 41, "symmetry": "Au (∥ b)", "relative_intensity": 0, "raman_active": false, "kinetic_energy": "O 41%, Na 26%, Fe 17%"}, {"frequency_cm-1": 50, "symmetry": "Au (∥ b)", "relative_intensity": 0, "raman_active": false, "kinetic_energy": "O 47%, Fe 24%, S 19%"}, {"frequency_cm-1": 68, "symmetry": "Ag", "relative_intensity": null, "raman_active": true, "kinetic_energy": "Na 59%, O 31%"}, {"frequency_cm-1": 71, "symmetry": "Bu (⊥ b)", "relative_intensity": 0, "raman_active": false, "kinetic_energy": "Na 62%, O 24%"}, {"frequency_cm-1": 79, "symmetry": "Au (∥ b)", "relative_intensity": 0, "raman_active": false, "kinetic_energy": "Na 52%, O 30%"}, {"frequency_cm-1": 81, "symmetry": "Bg", "relative_intensity": null, "raman_active": true, "kinetic_energy": "Na 56%, O 36%"}, {"frequency_cm-1": 85, "symmetry": "Ag", "relative_intensity": null, "raman_active": true, "kinetic_energy": "O 59%, S 23%, Na 17%", "motion": "shifts SO₄ groups"}, {"frequency_cm-1": 95, "symmetry": "Bu (⊥ b)", "relative_intensity": 0, "raman_active": false, "kinetic_energy": "O 54%, Na 21%, S 15%"}, {"frequency_cm-1": 103, "symmetry": "Bg", "relative_intensity": null, "raman_active": true, "kinetic_energy": "O 63%, S 22%", "motion": "shifts SO₄ groups"}, {"frequency_cm-1": 108, "symmetry": "Ag", "relative_intensity": null, "raman_active": true, "kinetic_energy": "O 55%, Na 35%"}, {"frequency_cm-1": 117, "symmetry": "Bu (⊥ b)", "relative_intensity": 0, "raman_active": false, "kinetic_energy": "Fe 44%, O 39%"}, {"frequency_cm-1": 118, "symmetry": "Ag", "relative_intensity": null, "raman_active": true, "kinetic_energy": "O 60%, Na 31%"}, {"frequency_cm-1": 119, "symmetry": "Bg", "relative_intensity": null, "raman_active": true, "kinetic_energy": "O 52%, Na 42%"}, {"frequency_cm-1": 126, "symmetry": "Bg", "relative_intensity": null, "raman_active": true, "kinetic_energy": "O 48%, Na 43%"}, {"frequency_cm-1": 131, "symmetry": "Au (∥ b)", "relative_intensity": 1, "raman_active": false, "kinetic_energy": "Na 76%, O 16%"}, {"frequency_cm-1": 134, "symmetry": "Ag", "relative_intensity": null, "raman_active": true, "kinetic_energy": "O 69%, S 23%", "motion": "shifts SO₄ groups"}, {"frequency_cm-1": 142, "symmetry": "Au (∥ b)", "relative_intensity": 0, "raman_active": false, "kinetic_energy": "O 69%, Na 17%", "motion": "turns SO₄ groups"}, {"frequency_cm-1": 145, "symmetry": "Bu (⊥ b)", "relative_intensity": 2, "raman_active": false, "kinetic_energy": "Na 50%, O 41%"}, {"frequency_cm-1": 150, "symmetry": "Bg", "relative_intensity": null, "raman_active": true, "kinetic_energy": "O 77%, S 19%", "motion": "shifts SO₄ groups"}, {"frequency_cm-1": 152, "symmetry": "Ag", "relative_intensity": null, "raman_active": true, "kinetic_energy": "Na 58%, O 36%"}, {"frequency_cm-1": 155, "symmetry": "Au (∥ b)", "relative_intensity": 0, "raman_active": false, "kinetic_energy": "O 62%, Fe 19%"}, {"frequency_cm-1": 157, "symmetry": "Bg", "relative_intensity": null, "raman_active": true, "kinetic_energy": "Na 51%, O 41%"}, {"frequency_cm-1": 164, "symmetry": "Bu (⊥ b)", "relative_intensity": 2, "raman_active": false, "kinetic_energy": "O 54%, Fe 38%"}, {"frequency_cm-1": 169, "symmetry": "Au (∥ b)", "relative_intensity": 3, "raman_active": false, "kinetic_energy": "Fe 50%, O 40%"}, {"frequency_cm-1": 170, "symmetry": "Bu (⊥ b)", "relative_intensity": 0, "raman_active": false, "kinetic_energy": "O 57%, Na 17%"}, {"frequency_cm-1": 177, "symmetry": "Ag", "relative_intensity": null, "raman_active": true, "kinetic_energy": "O 92%", "motion": "turns SO₄ groups"}, {"frequency_cm-1": 178, "symmetry": "Bu (⊥ b)", "relative_intensity": 2, "raman_active": false, "kinetic_energy": "O 62%, Fe 24%", "motion": "turns SO₄ groups"}, {"frequency_cm-1": 187, "symmetry": "Au (∥ b)", "relative_intensity": 0, "raman_active": false, "kinetic_energy": "O 64%, Fe 23%"}, {"frequency_cm-1": 194, "symmetry": "Bg", "relative_intensity": null, "raman_active": true, "kinetic_energy": "O 56%, Na 38%"}, {"frequency_cm-1": 194, "symmetry": "Ag", "relative_intensity": null, "raman_active": true, "kinetic_energy": "O 64%, Na 31%"}, {"frequency_cm-1": 196, "symmetry": "Bg", "relative_intensity": null, "raman_active": true, "kinetic_energy": "O 84%"}, {"frequency_cm-1": 205, "symmetry": "Au (∥ b)", "relative_intensity": 0, "raman_active": false, "kinetic_energy": "O 41%, Na 32%, Fe 22%"}, {"frequency_cm-1": 207, "symmetry": "Bu (⊥ b)", "relative_intensity": 1, "raman_active": false, "kinetic_energy": "O 44%, Na 34%, Fe 18%"}, {"frequency_cm-1": 214, "symmetry": "Au (∥ b)", "relative_intensity": 1, "raman_active": false, "kinetic_energy": "O 46%, Fe 43%"}, {"frequency_cm-1": 227, "symmetry": "Bg", "relative_intensity": null, "raman_active": true, "kinetic_energy": "O 84%", "motion": "turns SO₄ groups"}, {"frequency_cm-1": 231, "symmetry": "Bu (⊥ b)", "relative_intensity": 5, "raman_active": false, "kinetic_energy": "O 48%, Fe 37%"}, {"frequency_cm-1": 235, "symmetry": "Ag", "relative_intensity": null, "raman_active": true, "kinetic_energy": "O 75%, Na 16%"}, {"frequency_cm-1": 244, "symmetry": "Bu (⊥ b)", "relative_intensity": 3, "raman_active": false, "kinetic_energy": "O 50%, Fe 32%"}, {"frequency_cm-1": 247, "symmetry": "Au (∥ b)", "relative_intensity": 0, "raman_active": false, "kinetic_energy": "O 66%, Fe 19%"}, {"frequency_cm-1": 275, "symmetry": "Ag", "relative_intensity": null, "raman_active": true, "kinetic_energy": "O 81%", "motion": "shifts H₂O groups"}, {"frequency_cm-1": 277, "symmetry": "Bg", "relative_intensity": null, "raman_active": true, "kinetic_energy": "O 86%", "motion": "shifts H₂O groups"}, {"frequency_cm-1": 284, "symmetry": "Bu (⊥ b)", "relative_intensity": 2, "raman_active": false, "kinetic_energy": "O 77%", "motion": "shifts H₂O groups"}, {"frequency_cm-1": 290, "symmetry": "Bg", "relative_intensity": null, "raman_active": true, "kinetic_energy": "O 56%, Na 41%", "motion": "shifts H₂O groups"}, {"frequency_cm-1": 291, "symmetry": "Ag", "relative_intensity": null, "raman_active": true, "kinetic_energy": "O 61%, Na 34%", "motion": "shifts H₂O groups"}, {"frequency_cm-1": 293, "symmetry": "Bu (⊥ b)", "relative_intensity": 3, "raman_active": false, "kinetic_energy": "O 58%, Na 29%", "motion": "shifts H₂O groups"}, {"frequency_cm-1": 294, "symmetry": "Au (∥ b)", "relative_intensity": 0, "raman_active": false, "kinetic_energy": "O 58%, Na 36%", "motion": "shifts H₂O groups"}, {"frequency_cm-1": 294, "symmetry": "Au (∥ b)", "relative_intensity": 0, "raman_active": false, "kinetic_energy": "O 79%", "motion": "shifts H₂O groups"}, {"frequency_cm-1": 382, "symmetry": "Bg", "relative_intensity": null, "raman_active": true, "kinetic_energy": "O 90%", "motion": "shifts H₂O groups"}, {"frequency_cm-1": 385, "symmetry": "Ag", "relative_intensity": null, "raman_active": true, "kinetic_energy": "O 89%", "motion": "shifts H₂O groups"}, {"frequency_cm-1": 419, "symmetry": "Au (∥ b)", "relative_intensity": 0, "raman_active": false, "kinetic_energy": "O 79%, Fe 15%", "motion": "stretches Fe–O"}, {"frequency_cm-1": 438, "symmetry": "Bu (⊥ b)", "relative_intensity": 0, "raman_active": false, "kinetic_energy": "O 71%, Fe 22%", "motion": "shifts H₂O groups"}, {"frequency_cm-1": 439, "symmetry": "Ag", "relative_intensity": null, "raman_active": true, "kinetic_energy": "O 99%", "motion": "bends SO₄ groups"}, {"frequency_cm-1": 449, "symmetry": "Bg", "relative_intensity": null, "raman_active": true, "kinetic_energy": "O 98%", "motion": "bends SO₄ groups"}, {"frequency_cm-1": 452, "symmetry": "Bu (⊥ b)", "relative_intensity": 0, "raman_active": false, "kinetic_energy": "O 96%", "motion": "bends SO₄ groups"}, {"frequency_cm-1": 455, "symmetry": "Ag", "relative_intensity": null, "raman_active": true, "kinetic_energy": "O 98%", "motion": "bends SO₄ groups"}, {"frequency_cm-1": 464, "symmetry": "Au (∥ b)", "relative_intensity": 0, "raman_active": false, "kinetic_energy": "O 96%", "motion": "bends SO₄ groups"}, {"frequency_cm-1": 464, "symmetry": "Bg", "relative_intensity": null, "raman_active": true, "kinetic_energy": "O 97%", "motion": "bends SO₄ groups"}, {"frequency_cm-1": 470, "symmetry": "Bu (⊥ b)", "relative_intensity": 0, "raman_active": false, "kinetic_energy": "O 96%", "motion": "bends SO₄ groups"}, {"frequency_cm-1": 482, "symmetry": "Au (∥ b)", "relative_intensity": 0, "raman_active": false, "kinetic_energy": "O 91%", "motion": "bends SO₄ groups"}, {"frequency_cm-1": 586, "symmetry": "Ag", "relative_intensity": null, "raman_active": true, "kinetic_energy": "O 59%, H 22%, S 19%", "motion": "bends SO₄ groups"}, {"frequency_cm-1": 588, "symmetry": "Au (∥ b)", "relative_intensity": 2, "raman_active": false, "kinetic_energy": "O 69%, S 21%", "motion": "bends SO₄ groups"}, {"frequency_cm-1": 590, "symmetry": "Bu (⊥ b)", "relative_intensity": 7, "raman_active": false, "kinetic_energy": "O 62%, S 19%, H 18%", "motion": "bends SO₄ groups"}, {"frequency_cm-1": 590, "symmetry": "Bg", "relative_intensity": null, "raman_active": true, "kinetic_energy": "O 61%, S 20%, H 19%", "motion": "bends SO₄ groups"}, {"frequency_cm-1": 602, "symmetry": "Au (∥ b)", "relative_intensity": 1, "raman_active": false, "kinetic_energy": "O 70%, S 22%", "motion": "bends SO₄ groups"}, {"frequency_cm-1": 604, "symmetry": "Bu (⊥ b)", "relative_intensity": 1, "raman_active": false, "kinetic_energy": "O 78%, S 20%", "motion": "bends SO₄ groups"}, {"frequency_cm-1": 608, "symmetry": "Bg", "relative_intensity": null, "raman_active": true, "kinetic_energy": "O 79%, S 19%", "motion": "bends SO₄ groups"}, {"frequency_cm-1": 610, "symmetry": "Ag", "relative_intensity": null, "raman_active": true, "kinetic_energy": "O 78%, S 20%", "motion": "bends SO₄ groups"}, {"frequency_cm-1": 621, "symmetry": "Au (∥ b)", "relative_intensity": 0, "raman_active": false, "kinetic_energy": "O 74%, S 23%", "motion": "bends SO₄ groups"}, {"frequency_cm-1": 623, "symmetry": "Bu (⊥ b)", "relative_intensity": 5, "raman_active": false, "kinetic_energy": "O 72%, S 21%", "motion": "bends SO₄ groups"}, {"frequency_cm-1": 625, "symmetry": "Bg", "relative_intensity": null, "raman_active": true, "kinetic_energy": "O 74%, S 21%", "motion": "bends SO₄ groups"}, {"frequency_cm-1": 626, "symmetry": "Ag", "relative_intensity": null, "raman_active": true, "kinetic_energy": "O 69%, S 19%", "motion": "bends SO₄ groups"}, {"frequency_cm-1": 665, "symmetry": "Ag", "relative_intensity": null, "raman_active": true, "kinetic_energy": "H 62%, O 31%", "motion": "turns H₂O groups"}, {"frequency_cm-1": 678, "symmetry": "Bu (⊥ b)", "relative_intensity": 3, "raman_active": false, "kinetic_energy": "H 72%, O 24%", "motion": "turns H₂O groups"}, {"frequency_cm-1": 687, "symmetry": "Bg", "relative_intensity": null, "raman_active": true, "kinetic_energy": "H 70%, O 27%", "motion": "turns H₂O groups"}, {"frequency_cm-1": 702, "symmetry": "Au (∥ b)", "relative_intensity": 0, "raman_active": false, "kinetic_energy": "H 76%, O 22%", "motion": "turns H₂O groups"}, {"frequency_cm-1": 766, "symmetry": "Ag", "relative_intensity": null, "raman_active": true, "kinetic_energy": "H 89%", "motion": "turns H₂O groups"}, {"frequency_cm-1": 773, "symmetry": "Bg", "relative_intensity": null, "raman_active": true, "kinetic_energy": "H 95%", "motion": "turns H₂O groups"}, {"frequency_cm-1": 777, "symmetry": "Bu (⊥ b)", "relative_intensity": 22, "raman_active": false, "kinetic_energy": "H 88%", "motion": "turns H₂O groups"}, {"frequency_cm-1": 786, "symmetry": "Au (∥ b)", "relative_intensity": 2, "raman_active": false, "kinetic_energy": "H 93%", "motion": "turns H₂O groups"}, {"frequency_cm-1": 830, "symmetry": "Ag", "relative_intensity": null, "raman_active": true, "kinetic_energy": "H 96%", "motion": "turns H₂O groups"}, {"frequency_cm-1": 846, "symmetry": "Bu (⊥ b)", "relative_intensity": 0, "raman_active": false, "kinetic_energy": "H 95%", "motion": "turns H₂O groups"}, {"frequency_cm-1": 874, "symmetry": "Bg", "relative_intensity": null, "raman_active": true, "kinetic_energy": "H 92%", "motion": "turns H₂O groups"}, {"frequency_cm-1": 878, "symmetry": "Au (∥ b)", "relative_intensity": 2, "raman_active": false, "kinetic_energy": "H 94%", "motion": "turns H₂O groups"}, {"frequency_cm-1": 968, "symmetry": "Au (∥ b)", "relative_intensity": 2, "raman_active": false, "kinetic_energy": "O 95%", "motion": "stretches S–O"}, {"frequency_cm-1": 972, "symmetry": "Bu (⊥ b)", "relative_intensity": 2, "raman_active": false, "kinetic_energy": "O 96%", "motion": "stretches S–O symmetrically"}, {"frequency_cm-1": 973, "symmetry": "Bg", "relative_intensity": null, "raman_active": true, "kinetic_energy": "O 97%", "motion": "stretches S–O symmetrically"}, {"frequency_cm-1": 973, "symmetry": "Ag", "relative_intensity": null, "raman_active": true, "kinetic_energy": "O 97%", "motion": "stretches S–O symmetrically"}, {"frequency_cm-1": 1015, "symmetry": "Ag", "relative_intensity": null, "raman_active": true, "kinetic_energy": "O 56%, S 44%", "motion": "stretches S–O antisymmetrically"}, {"frequency_cm-1": 1017, "symmetry": "Bg", "relative_intensity": null, "raman_active": true, "kinetic_energy": "O 55%, S 45%", "motion": "stretches S–O antisymmetrically"}, {"frequency_cm-1": 1034, "symmetry": "Bu (⊥ b)", "relative_intensity": 42, "raman_active": false, "kinetic_energy": "O 56%, S 44%", "motion": "stretches S–O antisymmetrically"}, {"frequency_cm-1": 1036, "symmetry": "Au (∥ b)", "relative_intensity": 0, "raman_active": false, "kinetic_energy": "O 55%, S 44%", "motion": "stretches S–O antisymmetrically"}, {"frequency_cm-1": 1081, "symmetry": "Au (∥ b)", "relative_intensity": 30, "raman_active": false, "kinetic_energy": "O 58%, S 42%", "motion": "stretches S–O antisymmetrically"}, {"frequency_cm-1": 1120, "symmetry": "Bg", "relative_intensity": null, "raman_active": true, "kinetic_energy": "O 53%, S 45%", "motion": "stretches S–O antisymmetrically"}, {"frequency_cm-1": 1127, "symmetry": "Ag", "relative_intensity": null, "raman_active": true, "kinetic_energy": "O 54%, S 44%", "motion": "stretches S–O antisymmetrically"}, {"frequency_cm-1": 1141, "symmetry": "Bu (⊥ b)", "relative_intensity": 14, "raman_active": false, "kinetic_energy": "O 54%, S 44%", "motion": "stretches S–O antisymmetrically"}, {"frequency_cm-1": 1164, "symmetry": "Au (∥ b)", "relative_intensity": 7, "raman_active": false, "kinetic_energy": "O 55%, S 44%", "motion": "stretches S–O antisymmetrically"}, {"frequency_cm-1": 1179, "symmetry": "Ag", "relative_intensity": null, "raman_active": true, "kinetic_energy": "O 54%, S 44%", "motion": "stretches S–O antisymmetrically"}, {"frequency_cm-1": 1181, "symmetry": "Bg", "relative_intensity": null, "raman_active": true, "kinetic_energy": "O 56%, S 43%", "motion": "stretches S–O antisymmetrically"}, {"frequency_cm-1": 1190, "symmetry": "Bu (⊥ b)", "relative_intensity": 21, "raman_active": false, "kinetic_energy": "O 54%, S 44%", "motion": "stretches S–O antisymmetrically"}, {"frequency_cm-1": 1692, "symmetry": "Ag", "relative_intensity": null, "raman_active": true, "kinetic_energy": "H 93%", "motion": "bends H₂O groups"}, {"frequency_cm-1": 1693, "symmetry": "Bu (⊥ b)", "relative_intensity": 1, "raman_active": false, "kinetic_energy": "H 93%", "motion": "bends H₂O groups"}, {"frequency_cm-1": 1699, "symmetry": "Au (∥ b)", "relative_intensity": 6, "raman_active": false, "kinetic_energy": "H 94%", "motion": "bends H₂O groups"}, {"frequency_cm-1": 1707, "symmetry": "Bg", "relative_intensity": null, "raman_active": true, "kinetic_energy": "H 94%", "motion": "bends H₂O groups"}, {"frequency_cm-1": 3345, "symmetry": "Ag", "relative_intensity": null, "raman_active": true, "kinetic_energy": "H 93%", "motion": "stretches O–H antisymmetrically"}, {"frequency_cm-1": 3345, "symmetry": "Bu (⊥ b)", "relative_intensity": 100, "raman_active": false, "kinetic_energy": "H 93%", "motion": "stretches O–H antisymmetrically"}, {"frequency_cm-1": 3350, "symmetry": "Bg", "relative_intensity": null, "raman_active": true, "kinetic_energy": "H 94%", "motion": "stretches O–H"}, {"frequency_cm-1": 3351, "symmetry": "Au (∥ b)", "relative_intensity": 1, "raman_active": false, "kinetic_energy": "H 94%", "motion": "stretches O–H"}, {"frequency_cm-1": 3366, "symmetry": "Ag", "relative_intensity": null, "raman_active": true, "kinetic_energy": "H 95%", "motion": "stretches O–H"}, {"frequency_cm-1": 3370, "symmetry": "Bu (⊥ b)", "relative_intensity": 3, "raman_active": false, "kinetic_energy": "H 95%", "motion": "stretches O–H"}, {"frequency_cm-1": 3380, "symmetry": "Au (∥ b)", "relative_intensity": 69, "raman_active": false, "kinetic_energy": "H 94%", "motion": "stretches O–H"}, {"frequency_cm-1": 3425, "symmetry": "Bg", "relative_intensity": null, "raman_active": true, "kinetic_energy": "H 94%", "motion": "stretches O–H"}]}, "structure": {"cell": {"a": 5.72, "b": 12.916, "c": 5.453, "beta": 105.96}, "sites": [["Na", "4e", 0.4243, 0.1175, 0.7464], ["Fe", "2a", 0, 0, 0], ["H", "4e", 0.0927, 0.2044, -0.0027], ["H", "4e", 0.3172, 0.1533, 0.1885], ["S", "4e", 0.223, 0.6175, 0.0734], ["O", "4e", 0.013, 0.1696, 0.4894], ["O", "4e", 0.1886, 0.1402, 0.0299], ["O", "4e", 0.2318, 0.5397, 0.873], ["O", "4e", 0.2661, 0.5609, 0.3225], ["O", "4e", 0.4245, 0.6914, 0.0909]], "relaxed_in": "r²SCAN+U (U = 2.5 eV on Fe)", "starting_structure": "a calculated one from the Materials Project"}, "ground_state": {"method": "r²SCAN+U", "program": "dft", "energy_above_hull_meV_per_atom": 0, "magnetic_order": "antiferromagnetic"}, "notes_on_the_results": {"notes": ["The Born charges, as means over directions and each element's atoms, are 1.14 for Na, 2.30 for Fe, 0.68 for H, 3.47 for S and −1.43 for O. A line's dipole needn't follow from the mean Born charges, since their principal values run from 1.88 to 2.82 for Fe, from 0.26 to 1.40 for H and from −2.56 to −0.86 for O."]}, "run_times": {"this_property": ["r²SCAN+U finite-difference Γ-point phonons with their ground state (76 atoms, 12 k-points, spin-polarised): 49 min on 16 vCPUs (AMD EPYC).", "r²SCAN+U single point with Berry-phase polarisation, 115 runs (76 atoms, 24 k-points, spin-polarised): 43 s to 6.9 min each on 16 vCPUs, summing to 3.2 h.", "HSE06 single point (76 atoms, 6 k-points, spin-polarised): 36 min on 16 vCPUs (Intel Xeon).", "HSE06 DFPT permittivity and Born charges with their ground state (76 atoms, 6 k-points, further k-points of its own for the field's response, spin-polarised): 25 min on 32 vCPUs (Intel Xeon).", "Together these used 86 vCPU-hours."]}}